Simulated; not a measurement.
{"formula": "V3Mn5", "space_group": "Cmmm", "property": "magnetocrystalline anisotropy and orbital moments", "method": {"name": "r²SCAN with spin–orbit coupling, in the projected form, by second variation, summed by tetrahedra, without the spins' canting", "program": "dft", "known_error": "On 20 ferromagnetic metals in our tests, given their measured structures and orders, it had the measured easy direction for 16 and the anisotropy constant within a factor of two for 10, but another order can reverse its sign. r²SCAN has no unique form for spins that can tilt. On 60 random magnets with small cells, in the DFT code but with smearing, older PAW data and coarser k-meshes, the spin–orbit part in its multicollinear form, which we trust less, differed from the projected form's by a median of 21%, and had the other sign for 6."}, "notes": ["The anisotropy is for 0 K, and includes the dipolar energy. We haven't tested the orbital moments against measurements.", "The remaining notes are on the crystal's structure and ground state.", "r²SCAN can give a metal moments that are too large, or that the real one lacks, and can choose the wrong order.", "r²SCAN's large moments on V or Mn made several metals' volumes over 5% too large in our tests."], "caution": "Some of these results are doubtful; see the notes after them.", "values": {"anisotropy_constant_MJ_per_m3": 0.0026, "anisotropy_energy_meV_per_magnetic_atom": 0.0002, "easy_axis": "b", "hard_axis": "a", "direction_is_clear_of_the_k_point_error": false, "spin_magnetisation_T": 0.52, "orbital_moments_μB": {"spins along b": {"V1": -0.022, "V2": -0.023, "Mn1": 0.006, "Mn2": 0.01, "Mn3": 0.007}, "spins along c": {"V1": -0.022, "V2": -0.023, "Mn1": 0.006, "Mn2": 0.007, "Mn3": 0.01}}}, "structure": {"cell": {"a": 6.096, "b": 8.533, "c": 4.259}, "sites": [["V", "2a", 0, 0, 0], ["V", "4j", 0, 0.2591, 0.5], ["Mn", "2b", 0.5, 0, 0], ["Mn", "4e", 0.25, 0.25, 0], ["Mn", "4h", 0.2398, 0, 0.5]], "relaxed_in": "r²SCAN", "starting_structure": "a calculated one from the Alexandria database"}, "ground_state": {"method": "r²SCAN", "program": "dft", "energy_above_hull_meV_per_atom": 5, "magnetic_order": "ferrimagnetic", "kind_of_order_is_decided_in_this_method": false}, "notes_on_the_results": {"notes": ["In the calculated order, spins are opposed in all of the Mn3–V1 pairs at 2.58 Å and in all of the Mn3–V2 pairs at 2.60 Å. An element's sites are numbered as they come in the structure. The real crystal's pattern can be another.", "Spin–orbit coupling is added to the collinear state by second variation. In r²SCAN the spin moments within atomic spheres are V1 −2.03 and −2.21; V2 −2.17; Mn1 3.68 and −3.42; Mn2 3.20; Mn3 3.18 μB. The magnetic atoms are taken to be those of V1, V2, Mn1, Mn2 and Mn3.", "The easiest direction comes out as b. Spins along c cost 0.0002 meV per magnetic atom more, and along a, the hardest, 0.0017. The barrier between the first two is K = 0.0026 MJ/m³, to within about 0.0054 from the k-points and how they are summed. K is too near its error, so which direction is easier isn't settled.", "In meV per magnetic atom, the energy along c less that along b is made of −0.0013 from spin–orbit coupling in second variation with smearing, −0.0001 from removing the smearing and +0.0017 from the dipolar fields between the atoms (without a sample's shape). Half the change in each element's spin–orbit energy is V −0.0002, Mn −0.0011. That splits what two elements cause together equally between them, and would add up to the first part if second order were exact.", "Orbital moments are means over a site's atoms, projected on orthogonalised (Löwdin) atomic orbitals, in second variation, and positive where parallel to the atom's spin.", "The anisotropy field 2|K|/M would be 0.0126 T and the hardness 0.11, but no field, magnetic hardness or energy product is given as a value, since K's sign isn't settled.", "The dipolar part is summed over the spin density of the run without spin–orbit coupling. It leaves out each atom's field on itself, taking an atom to be all the points that lie nearest to it.", "In its projected form, r²SCAN sees the spin density only along the direction that is being tested, so a tilt of the spins away from that direction has no exchange field. Symmetry lets the spins cant when they lie along some of these directions. The projected form leaves out the energy of that canting, which can exceed the whole anisotropy, and reverse its sign.", "The finest k-mesh has 1,728 points. The directions' energies are summed on it by tetrahedra, which have no smearing but converge more slowly with the k-mesh. The density, the spin and orbital moments and the elements' shares have a Gaussian smearing of 0.1 eV. The PAW data and the cutoff, of 528 eV, are the defaults of the DFT code.", "The remaining notes are on the crystal's structure and ground state.", "The magnetic order is undecided, since the lowest states are too close to rank with confidence.", "In its magnetic order, a distortion shifts atoms by up to 0.04 Å, which is averaged out in the structure that is given."]}, "run_times": {"this_property": ["r²SCAN single point (16 atoms, 6×6×6 k-mesh, spin-polarised): 37 s on 8 vCPUs (Intel Xeon).", "NumPy and SciPy, dipolar sum over the spin density: 7 s on 8 vCPUs (Intel Xeon).", "r²SCAN single point with force-theorem magnetic anisotropy, continued from the converged state (16 atoms, 6×6×6 k-mesh, 12×12×12 k-mesh for the non-self-consistent bands, spin-polarised): 5.9 min on 8 vCPUs (Intel Xeon).", "Together these used 53 vCPU-minutes."]}}